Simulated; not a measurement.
{"formula": "Na4FeU3N8", "space_group": "C2/m", "property": "altermagnetism and spin splitting", "method": {"name": "r²SCAN", "program": "dft", "known_error": "Its classing of a given order agreed with a second analysis for all 137 antiferromagnets in our tests, so it is as sure as the calculated order and structure."}, "notes": ["These values belong to the calculated collinear order, which may well not be the real one, and another order would have others.", "The values leave out spin–orbit coupling.", "The remaining notes are on the crystal's structure and ground state.", "One of its competing phases is an azide, and r²SCAN makes azides too stable beside N₂. So an azide can seem stable though the real one would release energy by giving off N₂.", "In our tests against measurement, r²SCAN bound U₂N₃ too strongly, by 0.12 to 0.15 eV per atom, though it had UN's formation energy right.", "The ground state's band edges weren't searched for again with spin–orbit coupling, so its gap with that may be too wide. The ground state's two gaps alone don't show whether spin–orbit coupling has inverted the bands.", "r²SCAN can choose the wrong magnetic order, or give one to a crystal that really has none."], "caution": "The crystal's structure or ground state is in some doubt; see the notes after the results.", "values": {"is_altermagnet": false, "largest_spin_moment_within_a_sphere_μB": 3.29}, "structure": {"cell": {"a": 11.515, "b": 7.027, "c": 6.918, "beta": 126.36}, "sites": [["Na", "2a", 0, 0, 0], ["Na", "2b", 0, 0.5, 0], ["Na", "4e", 0.25, 0.25, 0], ["Fe", "2c", 0, 0, 0.5], ["U", "2d", 0, 0.5, 0.5], ["U", "4f", 0.25, 0.25, 0.5], ["N", "4i", 0.2234, 0, 0.67], ["N", "4i", 0.2728, 0, 0.3075], ["N", "8j", 0.0288, 0.275, 0.3068]], "relaxed_in": "r²SCAN", "starting_structure": "a calculated one from the Alexandria database"}, "ground_state": {"method": "r²SCAN", "program": "dft", "energy_above_hull_meV_per_atom": 47, "magnetic_order": "antiferromagnetic"}, "notes_on_the_results": {"notes": ["In the calculated order, spins are opposed in all of the Fe–Fe pairs at 6.74 Å and in all at 6.79 Å. The real crystal's pattern can be another.", "It isn't an altermagnet, since a translation takes one spin's atoms to the other's, which makes the two spins' bands the same at every k-point. None of the orders that were searched is one.", "The remaining notes are on the crystal's structure and ground state.", "The crystal's relaxation began in space group R-3m with 16 atoms in the primitive cell, and didn't keep that symmetry.", "Calculated moments can open a gap as narrow as this crystal's in one that is really a metal, as r²SCAN's do in TaSe₂, though a real gap may also be wider."]}}